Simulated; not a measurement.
{"formula": "MgPdCuAu", "space_group": "F-43m", "property": "orbital make-up of the electronic states", "method": {"name": "r²SCAN, with Löwdin's projections of the states", "program": "our DFT code", "known_error": "In our tests on 61 crystals, our DFT code and VASP agreed within 0.05 eV on a centre and 1 point on a share nine times in ten, but another choice of orbitals often changes a share by 10 to 60% of itself, and typically moves a centre by 0.1 eV, or by 0.3 for an early metal's d and 0.7 for a metal's p."}, "notes": ["Our DFT code projects the states on free atoms' orbitals, made orthogonal by Löwdin's method, and our own script averages over energy, so counts and shares are approximate.", "A shell's centre is the mean energy of the middle 80% of its filled states, over all its element's atoms, and its marks are the means around their 10% and 90% points. Its count includes its share of the bonds, so a formally empty shell has one too.", "Energies are from the Fermi level, and states are counted down to −12 eV. A shell may have gaps between its marks, so its centre is a mean and needn't be a level. Weight in a distant band can pull a mark far out, and the centre too.", "Densities of states are of both spins, and are converged to about 5%, except beside narrow peaks and in dips. Those at the Fermi level are averaged over about 0.1 eV, so beside a steep edge they take in its tail.", "These states are calculated without spin–orbit coupling, which would split Au 5d."], "caution": "Some of these results are doubtful; see the notes after them.", "structure": {"cell": {"a": 6.213}, "sites": [["Mg", "4a", 0, 0, 0], ["Pd", "4c", 0.25, 0.25, 0.25], ["Cu", "4b", 0.5, 0.5, 0.5], ["Au", "4d", 0.75, 0.75, 0.75]], "relaxed_in": "r²SCAN", "starting_structure": "a calculated one from the Alexandria database"}, "values": {"filled_shells": {"Pd 4d": {"electrons_per_atom": 9.6, "centre_eV": -2.88, "lower_mark_eV": -4.9, "upper_mark_eV": -1.6}, "Cu 3d": {"electrons_per_atom": 9.8, "centre_eV": -2.45, "lower_mark_eV": -4.1, "upper_mark_eV": -1.6}, "Au 5d": {"electrons_per_atom": 9.8, "centre_eV": -5.12, "lower_mark_eV": -6.0, "upper_mark_eV": -2.8}}, "states_at_the_fermi_level_per_eV_per_atom": 0.33, "mean_states_per_eV_per_atom_in_ranges_from_the_fermi_level": {"−1.5 to 0 eV": 0.34, "−0.3 to 0 eV": 0.35, "0 to 0.3 eV": 0.32, "0 to 1.5 eV": 0.28}, "shares_at_the_fermi_level_percent": {"Pd 4d": 17, "Cu 3d": 8, "Au 5d": 6, "the rest": 70}, "states_at_the_fermi_level_per_eV_per_atom_of_its_element": {"Pd 4d": 0.22, "Cu 3d": 0.1, "Au 5d": 0.072}}, "ground_state": {"method": "r²SCAN", "program": "our DFT code", "energy_above_hull_meV_per_atom": 44, "magnetic_order": "none"}, "notes_on_the_results": {"notes": ["Within 1.5 eV of the Fermi level the density of states, per eV and atom and averaged over about 0.1 eV, is highest (0.67) at the lower end of that range. Within 1.5 eV of the Fermi level it is lowest (0.24) at −0.80 eV.", "The rest of the states lies in shells that aren't named, such as most elements' outer s, or in no orbital, as between the atoms. At the Fermi level it is so large that the named shells are a poor description. Most metals' empty p shells aren't projected on, so their neighbours' counts and shares take in part of that weight."]}, "run_times": {"this_property": ["Our DFT code, r²SCAN single point with density of states (4 atoms, 10×10×10 k-mesh, 18×18×18 k-mesh for the density of states): 25 s on 4 vCPUs (Intel Xeon)."]}}